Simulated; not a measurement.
{"formula": "PtAsS4", "space_group": "C2/m", "property": "relaxed structure and formation energy", "method": {"name": "r²SCAN+rVV10", "program": "dft", "known_error": "On layered crystals in our tests, it missed measured formation enthalpies by 0.08 eV per atom and volumes by 1.9% on average. Its competing phases and elements may have used any of our builds. Put on one zero, their energies agreed within 0.13 meV per atom in nine of ten, but about one magnetic run in fifty ended in another state."}, "notes": ["The values with spin–orbit coupling rest on a further run, with no atom moved. All the others leave it out.", "The hull is built from a list of measured and predicted phases of these elements, in the same method. Most of those were relaxed by a learned potential and then loosely by DFT, which in a few left the potential's cell as it was.", "In our tests the cohesive energies of 22 transition metals missed by 0.4 eV per atom on average, and a compound carries its elements' errors in proportion.", "The states at the Fermi level are averaged over about 0.1 eV.", "A label such as S1 counts that element's sites, in the structure's order.", "The formation energy is relative to fcc Pt, grey As and orthorhombic S₈.", "Our list of phases has no other structure of this formula, so none was compared."], "values": {"formation_energy_eV_per_atom": -0.219, "energy_above_hull_meV_per_atom": 74, "cohesive_energy_eV_per_atom": 3.8, "band_gap_eV": 0.0, "states_at_fermi_level_per_eV_per_atom": 0.54, "unenhanced_sommerfeld_coefficient_mJ_per_K2_per_mol_of_atoms": 1.27, "density_g_per_cm3": 5.54, "volume_Å3_per_atom": 19.9, "magnetic_order": "none", "formation_energy_with_spin_orbit_eV_per_atom": -0.221, "band_gap_with_spin_orbit_eV": 0.0, "states_at_fermi_level_with_spin_orbit_per_eV_per_atom": 0.54, "dimensions_of_bonding": 2, "is_polar": false, "nearest_neighbours_Å": {"Pt–S": 2.38, "As–S": 2.47}, "neighbours": {"Pt": "6 S at 2.38 Å [PtS₆ octahedron, angles 87 to 93°]", "As": "6 S at 2.47 Å [AsS₆ octahedron, angles 86 to 94°]", "S1": "1 Pt at 2.38 Å and 2 As at 2.47 Å", "S2": "2 Pt at 2.38 Å and 1 As at 2.47 Å"}, "shortest_distances_of_other_pairs_Å": {"Pt–Pt": 3.47}, "lowest_mixture_of_other_formulas": [{"formula": "PtS2", "space_group": "P-3m1", "share_of_atoms": 0.5, "formation_energy_eV_per_atom": -0.444, "structure_is_from": "the Materials Project"}, {"formula": "As2S3", "space_group": "P2_1/c", "share_of_atoms": 0.417, "formation_energy_eV_per_atom": -0.172, "structure_is_from": "the Materials Project"}, {"formula": "S", "share_of_atoms": 0.083}], "energy_above_that_mixture_meV_per_atom": 74}, "structure": {"cell": {"a": 11.576, "b": 3.465, "c": 6.03, "beta": 99.13}, "sites": [["Pt", "2a", 0, 0, 0], ["As", "2d", 0, 0.5, 0.5], ["S", "4i", 0.1218, 0, 0.358], ["S", "4i", 0.3831, 0, 0.1207]], "relaxed_in": "r²SCAN+rVV10", "before_relaxation": {"source": "a calculated one from the Alexandria database", "space_group": "C2/m", "cell": {"a": 12.814, "b": 3.515, "c": 6.084, "beta": 97.73}, "sites": [["Pt", "2a", 0, 0, 0], ["As", "2d", 0, 0.5, 0.5], ["S", "4i", 0.1099, 0, 0.3522], ["S", "4i", 0.395, 0, 0.1251]]}}, "notes_on_the_results": {"notes": ["DFT reaches this structure both by itself and after a learned potential has taken the relaxation's first steps. No distortion of lower symmetry was looked for, except any that an order of spins or orbitals brings, so the crystal may be unstable against one.", "Through its 6 S, Pt shares edges with 2 Pt and 4 As. Through its 6 S, As shares edges with 4 Pt and 2 As.", "The strongest bonds, judged by their lengths, form layers, and the shortest contact between those is S–S at 3.55 Å.", "No lower state came from starting with parallel spins."]}, "run_times": {"relaxation_and_ground_state": ["The learned potential PET-MAD, first guess at the structure, which DFT may not use (6 atoms): 11 s on 4 vCPUs (AMD EPYC).", "r²SCAN+rVV10 single point, 5 runs (6 atoms): from 9 s (270 k-points, light settings) to 15 s (270 k-points, spin-polarised, light settings) on 4 vCPUs (AMD EPYC), summing to 62 s.", "r²SCAN+rVV10 relaxation, 3 runs (6 atoms): from 9 s (135 k-points, 7 steps) to 22 s (768 k-points, 6 steps) on 16 vCPUs (AMD EPYC), summing to 46 s.", "r²SCAN+rVV10 relaxation (6 atoms, 128 k-points, 5 steps): 14 s on 4 vCPUs (AMD EPYC).", "r²SCAN+rVV10 single point with band energies (6 atoms, 432 k-points, bands at 516 k-points): 10 s on 16 vCPUs (AMD EPYC).", "r²SCAN+rVV10 single point with density of states (6 atoms, 225 k-points, 1,800-point k-mesh for the density of states): 8 s on 16 vCPUs (AMD EPYC).", "r²SCAN+rVV10+SOC single point with density of states (6 atoms, 225 k-points, 1,800-point k-mesh for the density of states): 21 s on 16 vCPUs (AMD EPYC).", "Together these used 28 vCPU-minutes."]}}